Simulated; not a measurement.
{"formula": "Hf4Co", "space_group": "I4/m", "property": "magnetocrystalline anisotropy and orbital moments", "method": {"name": "r²SCAN with spin–orbit coupling, in the projected form, by second variation, summed by tetrahedra", "program": "dft", "known_error": "On 20 ferromagnetic metals in our tests, given their measured structures and orders, it had the measured easy direction for 16 and the anisotropy constant within a factor of two for 10, but another order can reverse its sign. r²SCAN has no unique form for spins that can tilt. On 60 random magnets with small cells, in the DFT code but with smearing, older PAW data and coarser k-meshes, the spin–orbit part in its multicollinear form, which we trust less, differed from the projected form's by a median of 21%, and had the other sign for 6. In the projected form, second variation came within 10% of self-consistent runs for 56 of the 58 of those that had both."}, "notes": ["With so heavy an element, second variation can be a third off a self-consistent result.", "The anisotropy is for 0 K, and includes the dipolar energy. We haven't tested the orbital moments against measurements.", "The remaining notes are on the crystal's structure and ground state.", "r²SCAN puts the magnetic metals Cr, Fe and Co too low in energy beside many of their compounds, so one that has been made can seem unstable, most of all where that element is among its competing phases.", "r²SCAN can give a metal moments that are too large, or that the real one lacks, and can choose the wrong order."], "caution": "The crystal's structure or ground state is in some doubt; see the notes after the results.", "values": {"anisotropy_constant_MJ_per_m3": 0.41, "anisotropy_energy_meV_per_magnetic_atom": 0.25, "easy_axis": "c", "hard_axis": "[−0.89 1 0]", "direction_is_clear_of_the_k_point_error": true, "spin_magnetisation_T": 0.17, "orbital_moments_μB": {"spins along c": {"Hf": -0.004, "Co": 0.075}, "spins along [1 0.89 0]": {"Hf": -0.003, "Co": 0.072}}}, "structure": {"cell": {"a": 7.852, "c": 3.208}, "sites": [["Hf", "8h", 0.2273, 0.4179, 0], ["Co", "2a", 0, 0, 0]], "relaxed_in": "r²SCAN", "starting_structure": "a calculated one from the Alexandria database"}, "ground_state": {"method": "r²SCAN", "program": "dft", "energy_above_hull_meV_per_atom": 71, "magnetic_order": "ferromagnetic"}, "notes_on_the_results": {"notes": ["Spin–orbit coupling is added to the collinear state by second variation. In r²SCAN the spin moments within atomic spheres are Co 1.51 μB.", "The easiest direction is c. Spins along [1 0.89 0] cost 0.254 meV per magnetic atom more, and along [−0.89 1 0], the hardest, 0.445. The barrier between the first two is K = 0.41 MJ/m³, to within about 0.01 from the k-points and how they are summed. The order has less symmetry than the crystal, and these directions are for one of its domains.", "In meV per magnetic atom, the energy along [1 0.89 0] less that along c is made of +0.231 from spin–orbit coupling in second variation with smearing, +0.017 from removing the smearing and +0.006 from the dipolar fields between the atoms (without a sample's shape). Half the change in each element's spin–orbit energy is Hf +0.198, Co +0.007. That splits what two elements cause together equally between them, and would add up to the first part if second order were exact.", "Orbital moments are means over a site's atoms, projected on orthogonalised (Löwdin) atomic orbitals, in second variation, and positive where parallel to the atom's spin.", "The anisotropy field 2|K|/M would be 6.1 T and the hardness 4.23, but no field, magnetic hardness or energy product is given as a value where μ₀M is under 0.2 T.", "The dipolar part is summed over the spin density of the run without spin–orbit coupling. It leaves out each atom's field on itself, taking an atom to be all the points that lie nearest to it.", "In its projected form, r²SCAN sees the spin density only along the direction that is being tested, so a tilt of the spins away from that direction has no exchange field.", "The finest k-mesh has 1,536 points. The directions' energies are summed on it by tetrahedra, which have no smearing but converge more slowly with the k-mesh. The density, the spin and orbital moments and the elements' shares have a Gaussian smearing of 0.1 eV. The PAW data and the cutoff, of 561 eV, are the defaults of the DFT code.", "The remaining notes are on the crystal's structure and ground state.", "A distortion to a lower symmetry strains the crystal by up to 2.5% and shifts atoms by up to 0.10 Å, which is averaged out in the structure that is given."]}, "run_times": {"this_property": ["r²SCAN single point (10 atoms, 192 k-points, spin-polarised): 69 s on 8 vCPUs (Intel Xeon).", "NumPy and SciPy, dipolar sum over the spin density: 4 s on 8 vCPUs (Intel Xeon).", "r²SCAN single point with force-theorem magnetic anisotropy, continued from the converged state, 2 runs (10 atoms, 192 k-points, spin-polarised): 3.8 min and 13 min (1,536-point k-mesh for the non-self-consistent bands) on 8 vCPUs (Intel Xeon).", "Together these used 2.4 vCPU-hours."]}}